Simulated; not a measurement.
{"formula": "BaTiSi3O9", "space_group": "P-6c2", "property": "the elastic constants, and the bulk, shear and Young's moduli", "method": {"name": "small strains, starting from the crystal as relaxed in BLYP", "program": "our DFT code", "run_in": "BLYP", "as_run": ["Our DFT code strained the relaxed crystal, in BLYP."], "in_general": "The cell is strained slightly along each independent direction, its atoms are relaxed, and the elastic constants are read from the stresses, in the ground state's own method and magnetic order. The moduli are Hill's means for a dense polycrystal at 0 K. They say how a perfect crystal gives at first, and nothing of when it yields or breaks. Our DFT code, VASP or ABINIT gives the forces and stresses, and our own scripts fit the constants to them. Outside our DFT code they also relax the atoms, and they correct VASP's stress for its cutoff."}, "notes": ["Our DFT code strained the relaxed crystal, in BLYP."], "structure": {"cell": {"a": 6.768, "c": 9.938}, "sites": [["Ba", "2a", 0, 0, 0], ["Ti", "2c", "1/3", "2/3", 0], ["Si", "6k", 0.4495, 0.0455, 0.25], ["O", "6k", 0.4141, 0.272, 0.25], ["O", "12l", 0.0956, 0.4224, 0.1135]], "relaxed_in": "BLYP", "starting_structure": "a measured one from the Crystallography Open Database"}, "values": {"bulk_modulus_in_GPa": 103, "shear_modulus_in_GPa": 56, "Young's_modulus_in_GPa": 142}, "notes_on_the_results": {"notes": ["Elastic constants in GPa (atoms relaxed under strains of about 1%, x along a and y in the plane of a and b): C₁₁ = 172, C₁₂ = 57.8, C₁₃ = 69.3, C₃₃ = 199, C₄₄ = 53.6.", "A polycrystal, by Hill's mean: bulk modulus 103 GPa, shear modulus 55.9 GPa, Young's modulus 142 GPa, Poisson's ratio 0.27."]}, "run_times": {"this_calculation": ["Our DFT code, BLYP relaxation in a fixed cell for the elastic constants, 5 runs (28 atoms, 75 k-points): from 12 s (5 steps) to 32 s (6 steps) on 16 vCPUs, summing to 98 s."]}}